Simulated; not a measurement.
{"formula": "Pd7CuP2", "space_group": "I4/mmm", "property": "relaxed structure and formation energy", "method": {"name": "r²SCAN", "program": "dft", "known_error": "On compounds other than oxides and halides in our tests, it missed measured formation enthalpies by 0.06 eV per atom and volumes by 1.6% on average. Its competing phases and elements may have used any of our builds. Put on one zero, their energies agreed within 0.13 meV per atom in nine of ten, but about one magnetic run in fifty ended in another state."}, "notes": ["A learned potential took the relaxation's first steps, and DFT finished it. No distortion of lower symmetry was looked for, except any that an order of spins or orbitals brings, so the crystal may be unstable against one.", "The hull is built from a list of measured and predicted phases of these elements, in the same method. Most of those were relaxed by a learned potential and then loosely by DFT, which in a few left the potential's cell as it was.", "In our tests the cohesive energies of 22 transition metals missed by 0.4 eV per atom on average, and a compound carries its elements' errors in proportion.", "The states at the Fermi level are averaged over about 0.1 eV.", "A label such as Pd1 counts that element's sites, in the structure's order.", "The formation energy is relative to fcc Pd (ferromagnetic in r²SCAN, unlike the real metal; the moments lower that metal by about 10 meV per Pd atom), fcc Cu and black P (measured enthalpies usually start from red P or else from white P, which lies higher).", "Our list of phases has no other structure of this formula, so none was compared."], "structure": {"cell": {"a": 3.92, "c": 19.231}, "sites": [["Pd", "2a", 0, 0, 0], ["Pd", "4d", 0, 0.5, 0.25], ["Pd", "8g", 0, 0.5, 0.1016], ["Cu", "2b", 0, 0, 0.5], ["P", "4e", 0, 0, 0.1696]], "relaxed_in": "r²SCAN", "before_relaxation": {"source": "a calculated one from the Alexandria database", "space_group": "I4/mmm", "cell": {"a": 3.964, "c": 19.38}, "sites": [["Pd", "2a", 0, 0, 0], ["Pd", "4d", 0, 0.5, 0.25], ["Pd", "8g", 0, 0.5, 0.1022], ["Cu", "2b", 0, 0, 0.5], ["P", "4e", 0, 0, 0.1699]]}}, "values": {"formation_energy_eV_per_atom": -0.379, "energy_above_hull_meV_per_atom": 53, "cohesive_energy_eV_per_atom": 4.32, "band_gap_eV": 0.0, "states_at_fermi_level_per_eV_per_atom": 0.45, "unenhanced_sommerfeld_coefficient_mJ_per_K2_per_mol_of_atoms": 1.06, "density_g_per_cm3": 9.78, "volume_Å3_per_atom": 14.77, "magnetic_order": "none", "dimensions_of_bonding": 3, "is_polar": false, "nearest_neighbours_Å": {"Pd–P": 2.36, "Pd–Cu": 2.77, "Pd–Pd": 2.77}, "neighbours": {"Pd1": "8 Pd at 2.77 Å and 4 Cu at 2.77 Å [cuboctahedron]", "Pd2": "4 P at 2.50 Å and 6 Pd (4 at 2.77 and 2 at 2.85 Å) [PdP₄ tetrahedron, angles 103 to 113°]", "Pd3": "2 P at 2.36 Å (113° apart), 7 Pd (6 at 2.77 and 1 at 2.85 Å) and 2 Cu at 2.77 Å", "Cu": "12 Pd at 2.77 Å [cuboctahedron]", "P": "8 Pd (4 at 2.36 and 4 at 2.50 Å) [PPd₈ cube]"}, "shortest_distances_of_other_pairs_Å": {"Cu–Cu": 3.92}, "lowest_mixture_of_other_formulas": [{"formula": "Pd3P", "space_group": "Pnma", "share_of_atoms": 0.8, "formation_energy_eV_per_atom": -0.509, "structure_is_from": "the Materials Project"}, {"formula": "PdCu", "space_group": "Pm-3m", "share_of_atoms": 0.2, "formation_energy_eV_per_atom": -0.124, "structure_is_from": "the Materials Project"}], "energy_above_that_mixture_meV_per_atom": 53}, "notes_on_the_results": {"notes": ["Through its 4 P, Pd2 shares edges with 6 Pd, and corners with 16 Pd (Pd–P–Pd 103 to 175°). Through its 2 P, Pd3 shares an edge with 1 Pd, and corners with 12 Pd (Pd–P–Pd 72 to 175°). That count leaves out Cu.", "No lower state came from starting with parallel spins."]}, "run_times": {"relaxation_and_ground_state": ["The learned potential PET-MAD, first guess at the structure, which DFT may not use (10 atoms): 9 s on 4 vCPUs (AMD EPYC).", "r²SCAN single point, 5 runs (10 atoms): from 9 s (243 k-points, light settings) to 16 s (675 k-points) on 4 vCPUs (AMD EPYC), summing to 63 s.", "r²SCAN relaxation (10 atoms, 256 k-points, 6 steps): 18 s on 4 vCPUs (AMD EPYC).", "r²SCAN single point with band energies (10 atoms, 288 k-points, bands at 157 k-points): 8 s on 16 vCPUs (AMD EPYC).", "Together these used 8.1 vCPU-minutes."]}}